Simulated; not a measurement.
{"material": "amorphous ZrO₂", "defect": "Ag in place of Zr", "method": "These results are calculated by density functional theory, in the hybrid HSE06 unless a key names another functional. The film is modelled by 6 periodic cells, with no surface, which were chosen from 12 for a low energy and a wide gap. First the learned potential PET-MAD-S 1.6 quenched them from the melt at about 70 K/ps, with springs to keep hot anions from pairing. r²SCAN then aged each by keeping whichever of over 100 local disturbances lowered it, and r²SCAN+rVV10 relaxed it to zero stress. Plain r²SCAN then relaxed its atoms once more. Each site is a random Zr atom of a cell. The film only relaxes about the defect, and isn't melted or annealed with it, so an impurity that was there during growth may be bonded otherwise. Our plane-wave PAW DFT code relaxed each charge at fixed volume and spin, first in r²SCAN (500 eV) from distorted starts and from the neighbouring charges' structures, and then in HSE06 (450 eV) from the best of those, at Γ. Spin–orbit coupling and zero-point motion are left out. Charged cells have Kumagai and Oba's correction, and vertical levels that of Gake et al., both in our own code, with the film's dielectric constants from perturbation theory in r²SCAN, at Γ in one to three of its cells.", "known_error": "In our tests, mostly on vacancies, H and main-group guests in oxides and nitrides, a site's thermodynamic level in HSE06 moved by 0.05 eV in VASP at the same structures (root mean square), by 0.2 in a cell four times as large, and by 0.2 with 60% more starts, which moved a mean of six sites by 0.1. Most hardly moved, and a few by 1 eV or more. Those starts moved HSE06's vertical levels by 0.4 eV, and formation energies in both HSE06 and r²SCAN by 0.2, apart from two sites in Si₃N₄. Where we compared them, HSE06's gaps of such cells lay from about 1.5 eV under measured ones (SiO₂ and AlN) to about 1 over (Nb₂O₅), so whether a level near an edge is in a real film's gap isn't settled.", "check_against_measurements": "In HSE06, eleven vertical levels in amorphous oxides were 0.9 eV from measured absorption, photoemission and detrapping energies (root mean square), which misses our bar of 0.6, though an absorption also has the attraction that these leave out. The error in a change was 1.2 eV, against 2.1 for predicting none. HSE06's thermodynamic levels in two silicate glasses failed against redox potentials in melts: under 80% of pairs were in order, and changes were worse than predicting none. A melt compensates each charge and these cells don't, and the errors follow the defect's charge, by about 1 eV for each unit.", "definitions": "A level is the Fermi level at which two relaxed charges are equal in energy, whatever barrier lies between them. A vertical level keeps the atoms of its first charge, and has no attraction between electron and hole. Each method's edges are its own highest filled and lowest empty levels of the same cell with nothing added. They can be tail states, and they and the film's own traps can lie on the miscoordinated atoms that a fast quench leaves. U is the level at which a charge gains an electron less that at which it loses one. It is given only at sites where every carrier is on or beside the defect, and the spin on the Ag changes in both steps with no bond between anions made or broken, so its mean needn't be the difference of the mean levels. A carrier counts as spread if under about half of it lies in a sphere of 15 atoms' volume. So small a cell can't hold a shallow, hydrogen-like state. A state with no unpaired electron is spin-restricted. Each method has its own state of each charge, which is the lowest that it found, except that one with a spread carrier has to be 0.7 eV lower to count, and one with a carrier trapped elsewhere 0.5 eV. Charges that weren't tried can be lower, as the film itself can trap further carriers. A bond is any contact within 0.45 Å of the covalent radii's sum that no third atom bridges at over 80°. Formation energies have the Fermi level at the method's own valence edge, and exchange atoms with fcc Ag and ω-Zr. They leave out what the glass itself gained, where undoing the defect shows a gain. If the Ag held all the change, its formal valence would be the charge plus 4. An atom's spin or share is that in its Voronoi cell.", "charges_tried": ["0", "−1", "−2", "−3"], "site": "5 of 6", "place_angstrom": [8.92, 6.85, 10.73], "bonds_of_the_Zr_that_was_there_in_r2scan": "O at 2.04, O at 2.11, O at 2.15, O at 2.18, O at 2.20, O at 2.21, O at 2.42, O at 2.63 Å", "the_host_cells_atoms_by_number_of_bonds_in_r2scan": {"O": {"2": 2, "3": 42, "4": 27, "5": 1}, "Zr": {"5": 1, "6": 13, "7": 16, "8": 6}}, "structure_before_relaxing_made_from_the_r2scan_host": {"lattice_angstrom": [[11.204, 0.225, 0.148], [0.222, 10.818, -0.21], [0.147, -0.21, 11.094]], "positions_angstrom": {"O1": [10.89, 10.2, 6.5], "O2": [0.36, 4.47, 8.98], "O3": [2.7, 1.7, 4.26], "O4": [1.97, 10.28, 7.81], "O5": [10.08, 2.82, 10.54], "O6": [5.48, 2.83, 4.78], "O7": [5.04, 0.45, 3.21], "O8": [6.17, 8.89, 4.09], "O9": [1.92, 9.09, 10.5], "O10": [4.14, 3.15, 9.76], "O11": [0.84, 1.11, 2.37], "O12": [7.77, 1.85, 2.73], "O13": [2.63, 1.55, 0.39], "O14": [1.19, 3.8, 0.32], "O15": [4.67, 7.08, 9.78], "O16": [3.24, 2.9, 6.46], "O17": [1.28, 7.68, 4.29], "O18": [2.52, 5.21, 7.84], "O19": [7.47, 0.06, 6.06], "O20": [2.7, 5.44, 1.47], "O21": [10.28, 1.81, 4.56], "O22": [6.87, 7.38, 0.7], "O23": [0.3, 4.13, 6.04], "O24": [10.19, 2.56, 7.76], "O25": [10.8, 9.93, 1.43], "O26": [4.38, 7.54, 1.71], "O27": [7.12, 6.85, 3.22], "O28": [11.03, 7.25, 10.78], "O29": [4.79, 0.23, 5.97], "O30": [9.69, 4.94, 4.52], "O31": [9.7, 10.87, 9.05], "O32": [9.7, 5.46, 0.85], "O33": [10.07, 2.91, 2.05], "O34": [9.14, 7.84, 1.9], "O35": [2.51, 10.11, 5.38], "O36": [2.15, 5.13, 4.26], "O37": [9.0, 8.88, 10.55], "O38": [9.23, 0.97, 0.76], "O39": [6.36, 2.26, 7.9], "O40": [8.51, 8.19, 6.68], "O41": [6.8, 10.05, 9.03], "O42": [8.43, 10.26, 3.4], "O43": [9.81, 7.74, 4.38], "O44": [4.18, 0.34, 8.48], "O45": [7.2, 5.64, 5.64], "O46": [0.42, 6.78, 6.59], "O47": [3.89, 7.79, 4.62], "O48": [4.35, 9.53, 10.66], "O49": [1.83, 1.82, 8.64], "O50": [10.95, 10.18, 3.94], "O51": [1.6, 7.66, 1.62], "O52": [2.91, 10.03, 2.82], "O53": [8.48, 4.42, 7.31], "O54": [7.82, 2.66, 5.45], "O55": [4.72, 5.53, 3.45], "O56": [4.66, 5.13, 5.95], "O57": [5.74, 7.42, 6.9], "O58": [7.32, 7.23, 9.29], "O59": [0.99, 1.46, 6.32], "O60": [2.79, 7.69, 7.61], "O61": [0.53, 0.34, 10.2], "O62": [7.14, 1.96, 10.75], "O63": [0.31, 8.46, 8.47], "O64": [6.81, 9.99, 0.74], "O65": [9.6, 6.25, 8.82], "O66": [7.54, 4.67, 2.09], "O67": [2.15, 6.25, 10.26], "O68": [5.98, 4.94, 8.21], "O69": [3.77, 3.03, 2.38], "O70": [11.19, 6.23, 2.79], "O71": [7.97, 4.44, 10.28], "O72": [5.27, 4.54, 0.44], "Zr73": [6.42, 3.89, 6.37], "Zr74": [3.07, 7.94, 0.08], "Zr75": [6.74, 1.24, 4.27], "Zr76": [5.82, 5.89, 1.76], "Zr77": [6.13, 8.51, 10.31], "Zr78": [9.62, 4.12, 9.04], "Zr79": [8.42, 3.24, 0.89], "Zr80": [3.2, 1.03, 2.34], "Zr81": [0.26, 2.06, 0.53], "Zr82": [7.96, 0.06, 10.62], "Zr83": [11.11, 0.8, 8.26], "Zr84": [11.08, 8.49, 2.81], "Zr85": [0.84, 6.49, 8.65], "Zr86": [10.99, 9.47, 10.43], "Zr87": [6.07, 3.49, 9.68], "Zr88": [9.68, 0.8, 2.75], "Zr89": [4.27, 6.28, 7.85], "Zr90": [3.67, 3.69, 4.51], "Zr91": [6.09, 0.3, 7.6], "Zr92": [0.67, 5.75, 0.69], "Zr93": [7.34, 8.83, 2.36], "Zr94": [0.93, 0.61, 4.47], "Zr95": [1.55, 3.49, 7.53], "Zr96": [9.26, 9.5, 5.44], "Zr97": [7.84, 6.55, 7.5], "Zr98": [3.29, 3.73, 0.51], "Zr99": [2.96, 0.88, 6.88], "Zr100": [2.69, -0.08, 9.9], "Zr101": [9.7, 3.31, 5.79], "Zr102": [1.42, 8.63, 6.53], "Zr103": [9.01, 5.92, 2.86], "Zr104": [5.75, 6.85, 4.9], "Zr105": [2.85, 6.77, 3.14], "Zr106": [4.32, 9.78, 4.24], "Zr107": [0.25, 5.83, 4.84], "Ag108": [8.92, 6.85, 10.73]}}, "gap_in_hse06_ev": 5.26, "gap_in_r2scan_ev": 4.09, "levels": [{"charges": "0/−1", "above_valence_edge_in_hse06_ev": 1.05, "below_conduction_edge_in_hse06_ev": 4.21, "above_valence_edge_in_r2scan_ev": 0.68, "notes_on_hse06": ["Here the spin changes on the atoms beside the Ag, and hardly on the Ag itself."]}, {"charges": "−1/−2", "above_valence_edge_in_hse06_ev": 1.97, "below_conduction_edge_in_hse06_ev": 3.29, "above_valence_edge_in_r2scan_ev": 1.22}, {"charges": "−2/−3", "above_valence_edge_in_hse06_ev": 2.01, "below_conduction_edge_in_hse06_ev": 3.25, "above_valence_edge_in_r2scan_ev": 1.42}], "vertical_levels": [{"from_charge": "0", "to_charge": "−1", "above_valence_edge_in_hse06_ev": 3.05, "below_conduction_edge_in_hse06_ev": 2.21}, {"from_charge": "−1", "to_charge": "−2", "above_valence_edge_in_hse06_ev": 3.55, "below_conduction_edge_in_hse06_ev": 1.71}, {"from_charge": "−2", "to_charge": "−1", "above_valence_edge_in_hse06_ev": 0.46, "below_conduction_edge_in_hse06_ev": 4.8}, {"from_charge": "−2", "to_charge": "−3", "above_valence_edge_in_hse06_ev": 3.42, "below_conduction_edge_in_hse06_ev": 1.84}, {"from_charge": "−3", "to_charge": "−2", "above_valence_edge_in_hse06_ev": 0.96, "below_conduction_edge_in_hse06_ev": 4.3}], "u_by_charge_in_hse06_ev": {"−2": 0.04}, "states_in_hse06": [{"charge": "0", "unpaired_electrons": 1, "carriers": "on or beside the defect", "lowest_of_the_charges_tried_at_fermi_levels": "below 1.05 eV", "formation_energy_in_r2scan_ev": 12.7, "bonds_of_the_added_Ag": "O at 1.95, O at 1.96, O at 2.00, O at 2.08, O at 2.32 Å", "atoms_with_most_spin": [{"atom": "O67", "spin": 0.5, "from_the_added_atom_angstrom": 4.3, "bonds": "Zr at 2.15, Zr at 2.15, Zr at 2.28 Å"}, {"atom": "O28", "spin": 0.42, "from_the_added_atom_angstrom": 2.3, "bonds": "Zr at 2.10, Zr at 2.18, Zr at 2.31, Ag at 2.32 Å"}], "other_minima": [{"uncorrected_energy_over_this_in_hse06_ev": 0.16, "unpaired_electrons": 1, "carriers": "some trapped elsewhere in the film"}, {"uncorrected_energy_over_this_in_hse06_ev": 0.42, "unpaired_electrons": 3, "carriers": "some trapped elsewhere in the film"}, {"uncorrected_energy_over_this_in_hse06_ev": 0.57, "unpaired_electrons": 1, "carriers": "some trapped elsewhere in the film"}, {"uncorrected_energy_over_this_in_hse06_ev": 0.58, "unpaired_electrons": 3}], "unpaired_electrons_tried_in_either_method": [1, 3], "starts": {"HSE06": 7, "r²SCAN": 28}, "largest_force_ev_per_angstrom": 0.028, "relaxed_positions_of_atoms_that_moved_over_0.15_angstrom": {"O2": [0.37, 4.75, 8.76], "O3": [2.74, 1.59, 3.91], "O6": [5.47, 2.65, 4.81], "O7": [5.27, 0.26, 3.23], "O8": [6.15, 8.69, 4.04], "O9": [2.05, 9.47, 10.47], "O10": [4.23, 2.34, 10.12], "O11": [0.33, 1.19, 2.34], "O13": [2.32, 1.63, 0.64], "O14": [1.18, 3.86, 0.11], "O15": [4.36, 7.78, 9.98], "O16": [3.19, 2.88, 6.27], "O18": [2.84, 5.21, 8.11], "O20": [2.56, 5.24, 1.63], "O22": [6.63, 7.5, 0.74], "O25": [10.69, 9.81, 1.37], "O26": [4.27, 7.44, 1.77], "O27": [7.16, 6.63, 3.14], "O28": [11.52, 7.35, 10.71], "O29": [4.77, 0.08, 5.93], "O32": [9.75, 5.54, 0.51], "O33": [9.91, 3.58, 1.98], "O34": [9.16, 7.66, 1.91], "O35": [2.5, 10.11, 5.23], "O37": [9.14, 8.9, 10.33], "O38": [9.32, 1.16, 0.8], "O42": [8.49, 10.09, 3.49], "O43": [9.9, 7.8, 4.5], "O48": [4.45, 10.14, 11.19], "O49": [1.95, 1.97, 8.51], "O52": [3.12, 9.91, 2.51], "O55": [4.7, 5.42, 3.28], "O56": [4.74, 4.94, 5.67], "O57": [5.62, 7.35, 6.76], "O58": [6.56, 7.24, 9.06], "O61": [0.56, 0.59, 10.11], "O62": [7.04, 1.76, 10.8], "O63": [0.46, 8.5, 8.45], "O64": [7.1, 9.98, 0.79], "O65": [9.18, 6.38, 9.09], "O66": [7.39, 4.59, 1.8], "O67": [2.31, 6.53, 10.49], "O68": [5.74, 4.79, 8.21], "O69": [4.09, 2.89, 2.21], "O71": [7.79, 4.08, 10.16], "O72": [4.96, 4.75, 0.07], "Zr74": [3.04, 8.53, 0.51], "Zr76": [5.75, 5.86, 1.58], "Zr77": [6.14, 8.63, 10.4], "Zr78": [9.6, 4.32, 9.12], "Zr79": [8.31, 3.15, 0.73], "Zr80": [3.72, 0.81, 2.04], "Zr81": [0.12, 2.19, 0.57], "Zr83": [11.14, 0.92, 8.18], "Zr85": [1.22, 6.61, 8.65], "Zr86": [11.15, 9.6, 10.34], "Zr87": [5.97, 3.28, 9.66], "Zr88": [9.62, 0.67, 2.79], "Zr89": [4.51, 6.6, 8.2], "Zr90": [3.74, 3.61, 4.33], "Zr93": [7.37, 8.67, 2.41], "Zr94": [0.92, 0.73, 4.33], "Zr95": [1.7, 3.67, 7.47], "Zr100": [2.75, 0.38, 9.9], "Zr103": [9.07, 5.52, 2.66], "Zr104": [5.72, 6.65, 4.79], "Ag108": [9.23, 7.05, 10.97]}}, {"charge": "−1", "unpaired_electrons": 0, "carriers": "on or beside the defect", "lowest_of_the_charges_tried_at_fermi_levels": "above 1.05 eV and below 1.97 eV", "formation_energy_in_r2scan_ev": 13.38, "correction_included_in_hse06_ev": 0.07, "bonds_of_the_added_Ag": "O at 1.93, O at 1.95, O at 1.97, O at 1.98 Å", "other_minima": [{"uncorrected_energy_over_this_in_hse06_ev": 0.26, "unpaired_electrons": 0}, {"uncorrected_energy_over_this_in_hse06_ev": 0.41, "unpaired_electrons": 0}, {"uncorrected_energy_over_this_in_hse06_ev": 0.57, "unpaired_electrons": 2}], "unpaired_electrons_tried_in_either_method": [0, 2], "starts": {"HSE06": 4, "r²SCAN": 24}, "largest_force_ev_per_angstrom": 0.02, "relaxed_positions_of_atoms_that_moved_over_0.15_angstrom": {"O8": [6.16, 8.85, 3.94], "O10": [4.17, 2.99, 9.84], "O20": [2.59, 5.35, 1.54], "O22": [6.7, 7.51, 0.73], "O26": [4.26, 7.46, 1.66], "O32": [9.85, 5.26, 0.95], "O34": [9.24, 7.85, 2.13], "O37": [9.04, 9.02, 10.97], "O43": [10.01, 7.83, 4.57], "O58": [7.36, 7.41, 9.17], "O65": [9.52, 6.16, 8.51], "O71": [7.97, 4.24, 10.21], "Zr93": [7.45, 8.79, 2.25], "Zr97": [7.76, 6.54, 7.36], "Ag108": [9.15, 7.35, 9.98]}}, {"charge": "−2", "unpaired_electrons": 1, "carriers": "on or beside the defect", "lowest_of_the_charges_tried_at_fermi_levels": "above 1.97 eV and below 2.01 eV", "formation_energy_in_r2scan_ev": 14.6, "correction_included_in_hse06_ev": 0.28, "bonds_of_the_added_Ag": "O at 2.14, O at 2.17, O at 2.25, O at 2.29 Å", "atoms_with_most_spin": [{"atom": "Ag108", "spin": 0.46}, {"atom": "O65", "spin": 0.2, "from_the_added_atom_angstrom": 2.2, "bonds": "Zr at 2.10, Zr at 2.11, Ag at 2.17, Zr at 2.63 Å"}, {"atom": "O58", "spin": 0.18, "from_the_added_atom_angstrom": 2.1, "bonds": "Zr at 1.97, Zr at 1.99, Ag at 2.14 Å"}], "other_minima": [{"uncorrected_energy_over_this_in_hse06_ev": 0.06, "unpaired_electrons": 1}], "unpaired_electrons_tried_in_either_method": [1], "starts": {"HSE06": 2, "r²SCAN": 20}, "largest_force_ev_per_angstrom": 0.025, "relaxed_positions_of_atoms_that_moved_over_0.15_angstrom": {"O3": [2.62, 2.03, 4.19], "O7": [5.39, 0.33, 3.35], "O10": [4.12, 2.93, 9.84], "O11": [0.56, 1.01, 2.29], "O13": [2.44, 1.38, 0.3], "O15": [4.67, 7.32, 9.73], "O20": [2.61, 5.15, 1.68], "O22": [6.78, 7.49, 0.78], "O24": [10.4, 2.77, 7.76], "O26": [4.31, 7.39, 1.68], "O28": [11.23, 7.2, 10.76], "O31": [9.35, 11.38, 8.56], "O34": [9.16, 7.89, 2.13], "O35": [2.49, 10.19, 5.16], "O37": [8.97, 9.19, 10.48], "O43": [9.96, 7.83, 4.55], "O48": [4.39, 9.72, 10.77], "O52": [3.38, 10.15, 2.46], "O61": [0.33, 0.18, 10.07], "O62": [7.0, 1.91, 10.87], "O64": [6.49, 10.06, 0.92], "O67": [2.31, 6.15, 10.35], "O69": [4.33, 2.38, 1.79], "O71": [7.92, 4.21, 10.25], "O72": [5.14, 4.66, 0.35], "Zr75": [6.86, 1.33, 4.36], "Zr80": [4.38, 0.42, 1.56], "Zr82": [8.1, 0.21, 10.35], "Zr86": [11.0, 9.19, 10.52], "Zr90": [3.63, 3.68, 4.74], "Zr94": [1.02, 0.82, 4.27], "Zr98": [3.28, 3.48, 0.55], "Ag108": [8.7, 6.64, 10.64]}}, {"charge": "−3", "unpaired_electrons": 0, "carriers": "on or beside the defect", "lowest_of_the_charges_tried_at_fermi_levels": "above 2.01 eV", "formation_energy_in_r2scan_ev": 16.03, "correction_included_in_hse06_ev": 0.62, "bonds_of_the_added_Ag": "O at 2.37, O at 2.40, O at 2.45, O at 2.47, O at 2.52, O at 2.55 Å", "other_minima": [{"uncorrected_energy_over_this_in_hse06_ev": 0.17, "unpaired_electrons": 0}], "unpaired_electrons_tried_in_either_method": [0, 2], "starts": {"HSE06": 3, "r²SCAN": 16}, "largest_force_ev_per_angstrom": 0.017, "relaxed_positions_of_atoms_that_moved_over_0.15_angstrom": {"O3": [2.62, 2.03, 4.21], "O7": [5.42, 0.33, 3.33], "O10": [4.16, 2.87, 9.87], "O11": [0.6, 0.98, 2.31], "O13": [2.48, 1.33, 0.31], "O14": [1.21, 3.63, 0.32], "O15": [4.65, 7.29, 9.71], "O16": [3.21, 2.9, 6.62], "O20": [2.58, 5.11, 1.69], "O22": [6.65, 7.54, 0.8], "O24": [10.39, 2.77, 7.79], "O26": [4.25, 7.32, 1.66], "O28": [11.2, 7.17, 10.78], "O31": [9.36, 11.36, 8.61], "O32": [9.85, 5.25, 1.0], "O34": [9.15, 7.88, 2.12], "O35": [2.49, 10.2, 5.15], "O37": [8.93, 9.15, 10.48], "O40": [8.4, 8.38, 6.64], "O43": [9.94, 7.84, 4.54], "O45": [7.17, 5.77, 5.81], "O47": [3.89, 7.83, 4.45], "O48": [4.41, 9.67, 10.73], "O52": [3.43, 10.12, 2.42], "O54": [7.85, 2.81, 5.51], "O57": [5.39, 7.55, 6.77], "O58": [7.19, 7.31, 9.05], "O60": [2.64, 7.67, 7.63], "O61": [0.34, 0.16, 10.08], "O62": [7.04, 1.94, 10.89], "O64": [6.54, 10.12, 0.86], "O65": [9.81, 6.24, 8.51], "O67": [2.28, 6.13, 10.34], "O68": [5.79, 4.87, 8.31], "O69": [4.36, 2.36, 1.8], "O71": [7.95, 4.26, 10.27], "O72": [5.14, 4.66, 0.36], "Zr73": [6.43, 3.97, 6.5], "Zr75": [6.85, 1.37, 4.35], "Zr80": [4.42, 0.39, 1.52], "Zr81": [0.25, 1.91, 0.46], "Zr82": [8.06, 0.2, 10.39], "Zr86": [10.96, 9.17, 10.52], "Zr90": [3.62, 3.69, 4.76], "Zr92": [0.72, 5.6, 0.72], "Zr94": [1.01, 0.83, 4.3], "Zr97": [8.11, 6.67, 7.5], "Zr98": [3.3, 3.45, 0.57], "Ag108": [8.81, 6.63, 10.8]}}]}